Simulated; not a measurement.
{"formula": "SnTe", "space_group": "Fm-3m", "property": "the gap's shift by zero-point motion and by warming, and its slope", "method": {"name": "the gap with temperature, starting from the crystal as relaxed in r²SCAN", "program": "VASP 6.6.1; our DFT code; the learned potential PET-OMAD; the learned potential PET-MAD", "settings": {"functional": "r2SCAN"}, "run_in": "r²SCAN", "in_general": "Second-order perturbation theory (Allen, Heine and Cardona, non-adiabatic) shifts the ground state's band edges by PBEsol's or r²SCAN's harmonic phonons, corrected for long polar waves. Thermal expansion comes from a learned potential, which relaxes the crystal itself, and its effect from the ground state's method. Anharmonicity, spin–orbit coupling and excitons are omitted. PBE's zero-point shifts mostly lie within 25% of measured ones (Miglio and others, 2020), and slopes are usually too gentle. A run that names no functional takes r²SCAN where the tool allows that for the crystal, and otherwise PBEsol. In our tests on 15 crystals, r²SCAN's zero-point shifts were 40% over measured ones at the median. PBEsol's shifts are ABINIT's or Quantum ESPRESSO 7.5's, with our own pseudopotentials. r²SCAN's are VASP's, from displaced supercells. Our scripts join the sums and work out α, the expansion, supercells' force constants and, outside ABINIT, the longest waves."}, "structure": {"cell": {"a": 6.37}, "sites": [["Sn", "4a", 0, 0, 0], ["Te", "4b", 0.5, 0.5, 0.5]], "relaxed_in": "r²SCAN", "starting_structure": "a measured one from the Crystallography Open Database"}, "values": {"zero-point_shift_of_the_gap_with_r²SCAN's_phonons_in_meV": null, "shift_of_the_gap_at_300_K_from_the_static_crystal's_with_r²SCAN's_phonons_in_meV": null, "change_of_the_gap_with_temperature_near_300_K_with_r²SCAN's_phonons_in_meV/K": null, "change_of_the_gap_with_temperature_near_300_K_at_a_fixed_lattice_with_r²SCAN's_phonons_in_meV/K": null, "zero-point_shift_of_the_gap_at_a_fixed_lattice_with_r²SCAN's_phonons_in_meV": null, "shift_of_the_gap_at_300_K_at_a_fixed_lattice_with_r²SCAN's_phonons_in_meV": null, "band_gap_at_300_K_with_r²SCAN's_phonons_in_eV": null, "Fröhlich_coupling_α_of_the_more_strongly_coupled_carrier_with_r²SCAN's_phonons": null}, "notes_on_the_results": {"notes": ["The gap with temperature, by the non-adiabatic theory of Allen, Heine and Cardona in VASP, with r²SCAN's electrons and harmonic phonons in the ground state's own cell: no result. The long polar waves need the crystal's Born charges, which couldn't be had. In r²SCAN the least direct gap is under 0.3 eV, which is the limit that we set for relying on the response to a field."]}, "run_times": {"this_calculation": ["Our DFT code, r²SCAN single point, 5 runs (2 atoms, 8×8×8 k-mesh): 1 to 2 s each on 4 vCPUs (Intel Xeon), summing to 6 s.", "Our DFT code, r²SCAN DFPT permittivity and Born charges with their ground state (2 atoms, 8×8×8 k-mesh, 16×16×16 non-uniform k-mesh for the field's response in a reduced basis): 2.2 min on 4 vCPUs (Intel Xeon).", "The learned potential PET-OMAD, relaxation, and quasi-harmonic phonons in supercells (2-atom unit cell): 32 s on 4 vCPUs (AMD EPYC).", "Our DFT code, r²SCAN single point with band energies, 4 runs (2 atoms, 7×7×7 k-mesh, bands at 72 k-points): 2 s each on 4 vCPUs (Intel Xeon), summing to 8 s.", "The learned potential PET-MAD, relaxation, and quasi-harmonic phonons in supercells (2-atom unit cell): 32 s on 4 vCPUs (AMD EPYC).", "Together these used 14 vCPU-minutes."]}}